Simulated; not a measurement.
{"formula": "CaYAgTe2Se", "space_group": "Cmcm", "property": "relaxed structure and formation energy", "method": {"name": "r²SCAN+rVV10", "program": "dft"}, "notes": ["A learned potential took the relaxation's first steps, and DFT finished it. No distortion of lower symmetry was looked for, except any that an order of spins or orbitals brings, so the crystal may be unstable against one.", "The values with spin–orbit coupling rest on a further run, with no atom moved. All the others leave it out.", "The hull is built from a list of measured and predicted phases of these elements, in the same method. Most of those were relaxed by a learned potential and then loosely by DFT, which in a few left the potential's cell as it was.", "In our tests the cohesive energies of 22 transition metals missed by 0.4 eV per atom on average, and a compound carries its elements' errors in proportion.", "Our list of phases has no other structure of this formula, so none was compared.", "r²SCAN+rVV10 puts Cu's and Ag's filled d levels too high, so such a compound's gap is typically 0.6 to 1.1 eV too narrow, and can close.", "With spin–orbit coupling a gap in r²SCAN+rVV10 is usually too narrow, so it needn't be nearer the real one than the gap without."], "values": {"formation_energy_eV_per_atom": -1.446, "energy_above_hull_meV_per_atom": 60, "cohesive_energy_eV_per_atom": 4.35, "band_gap_eV": 1.13, "gap_is_direct": false, "least_direct_gap_eV": 1.4, "density_g_per_cm3": 5.81, "volume_Å3_per_atom": 27.21, "magnetic_order": "none", "formation_energy_with_spin_orbit_eV_per_atom": -1.44, "band_gap_with_spin_orbit_eV": 0.97, "least_direct_gap_with_spin_orbit_eV": 1.24, "dimensions_of_bonding": 3, "is_polar": false, "nearest_neighbours_Å": {"Ag–Se": 2.65, "Ag–Te": 2.75, "Y–Se": 2.97, "Ca–Se": 3.01}, "neighbours": {"Ag": "2 Se at 2.65 Å, 2 Te at 2.75 Å and 4 Y at 3.44 Å [AgSe₂Te₂ tetrahedron, angles 96 to 113°]", "Ca": "2 Se at 3.01 Å (91° apart) and 6 Te (4 at 3.36 and 2 at 3.55 Å)", "Y": "2 Se at 2.97 Å, 4 Te at 3.09 Å and 4 Ag at 3.44 Å [YSe₂Te₄ octahedron, angles 84 to 96°]", "Te": "1 Ag at 2.75 Å, 2 Y at 3.09 Å and 3 Ca (2 at 3.36 and 1 at 3.55 Å)", "Se": "2 Ag at 2.65 Å (108° apart), 2 Y at 2.97 Å and 2 Ca at 3.01 Å"}, "shortest_distances_of_other_pairs_Å": {"Ag–Ca": 3.69}, "lowest_mixture_of_other_formulas": [{"formula": "CaTe", "space_group": "Fm-3m", "share_of_atoms": 0.333, "formation_energy_eV_per_atom": -1.927, "structure_is_from": "the Materials Project"}, {"formula": "Y2Se3", "space_group": "Fddd", "share_of_atoms": 0.278, "formation_energy_eV_per_atom": -2.192, "structure_is_from": "the Materials Project"}, {"formula": "Ag2Te", "space_group": "P2_1/c", "share_of_atoms": 0.25, "formation_energy_eV_per_atom": -0.081, "structure_is_from": "the Materials Project"}, {"formula": "Y2Te3", "space_group": "Fddd", "share_of_atoms": 0.139, "formation_energy_eV_per_atom": -1.685, "structure_is_from": "the Materials Project"}], "energy_above_that_mixture_meV_per_atom": 60}, "structure": {"cell": {"a": 4.286, "b": 14.223, "c": 10.714}, "sites": [["Ag", "4c", 0, 0.4799, 0.25], ["Ca", "4c", 0, 0.7391, 0.25], ["Y", "4a", 0, 0, 0], ["Te", "8f", 0, 0.3504, 0.0591], ["Se", "4c", 0, 0.0901, 0.25]], "relaxed_in": "r²SCAN+rVV10", "before_relaxation": {"source": "a calculated one from the Open Quantum Materials Database", "space_group": "Cmcm", "cell": {"a": 4.28, "b": 14.329, "c": 10.778}, "sites": [["Ag", "4c", 0, 0.4772, 0.25], ["Ca", "4c", 0, 0.7392, 0.25], ["Y", "4a", 0, 0, 0], ["Te", "8f", 0, 0.3489, 0.0576], ["Se", "4c", 0, 0.09, 0.25]]}}, "notes_on_the_results": {"notes": ["Through its 2 Te and 2 Se, Ag shares edges with 3 Ca and 4 Y, and corners with 2 Ag (Ag–Se–Ag 108°) and 4 Ca. Through its 6 Te and 2 Se, Ca shares faces with 2 Ca, edges with 3 Ag, 4 Ca and 6 Y, and corners with 4 Ag and 4 Y. Through its 4 Te and 2 Se, Y shares edges with 4 Ag, 6 Ca and 2 Y, and corners with 4 Ca and 2 Y (Y–Se–Y 129°).", "The formation energy is relative to fcc Ag, fcc Ca, hcp Y (ferromagnetic in r²SCAN+rVV10, unlike the real metal; the moments lower that metal by about 40 meV per Y atom), trigonal Te and trigonal Se.", "No moments survive from a start with parallel spins.", "The band gap is indirect, from Γ to the zone-boundary point k = (0, 1, 0). The least direct gap lies at Γ. Here k is in the reciprocal axes of the conventional cell."], "on_the_method": {"known_error": "On compounds with a large volume per atom in our tests, it missed measured formation enthalpies by 0.06 eV per atom and volumes by 1.7% on average. Its competing phases and elements may have used any of our builds. Put on one zero, their energies agreed within 0.13 meV per atom in nine of ten, but about one magnetic run in fifty ended in another state."}}, "run_times": {"relaxation_and_ground_state": ["The learned potential PET-MAD, first guess at the structure, which DFT may not use (12 atoms): 12 s on 4 vCPUs (AMD EPYC).", "r²SCAN+rVV10 single point, 3 runs (12 atoms): from 11 s (24 k-points) to 22 s (48 k-points, spin-polarised) on 4 vCPUs (AMD EPYC), summing to 52 s.", "r²SCAN+rVV10 relaxation (12 atoms, 48 k-points, 6 steps): 8 s on 16 vCPUs (AMD EPYC).", "r²SCAN+rVV10 single point with band energies (12 atoms, 48 k-points, bands at 52 k-points): 12 s on 16 vCPUs (AMD EPYC).", "r²SCAN+rVV10 single point with band energies (12 atoms, 48 k-points, bands at 13 k-points): 18 s on 4 vCPUs (AMD EPYC).", "r²SCAN+rVV10+SOC single point with band energies, 2 runs (12 atoms, 24 k-points): 14 s (bands at 10 k-points) and 19 s (with a search for the band edges over many further k-points) on 16 vCPUs (AMD EPYC).", "Together these used 20 vCPU-minutes."]}}